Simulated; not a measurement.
{"formula": "Ba2HfP2N6", "space_group": "R-3m", "property": "effective masses", "method": {"name": "r²SCAN without spin–orbit coupling or phonons, as the bare bands' conductivity masses, averaged over each edge's carriers at 300 K", "program": "The DFT code and BoltzTraP2 26.3.1", "known_error": "In our tests against HSE06 with spin–orbit coupling, r²SCAN's mean masses were 8% off for the electrons of 12 semiconductors and 13% off for the holes of nine, which were mostly too light."}, "notes": ["A carrier's mass is the harmonic mean over directions.", "The distance to the next band is the least at one k-point, among the states within 0.1 eV of the edge.", "The remaining notes are on the crystal's structure and ground state.", "The gap in r²SCAN is typically 20 to 30% too narrow, by our tests."], "values": {"electron_mass_mₑ": 0.65, "electron_masses_by_direction_mₑ": {"in the ab plane": 0.5, "along c": 1.5}, "electron_density_of_states_mass_mₑ": 0.8, "effective_density_of_conduction_states_at_300_K_per_cm3": 1.8e+19, "conduction_bottom_at": "Γ", "distance_to_the_next_conduction_band_eV": 0.61, "hole_mass_mₑ": 0.79, "hole_masses_by_direction_mₑ": {"in the ab plane": 0.56, "along c": 4.0}, "hole_density_of_states_mass_mₑ": 1.0, "effective_density_of_valence_states_at_300_K_per_cm3": 2.7e+19, "valence_top_at": "Γ", "distance_to_the_next_valence_band_eV": 0.35}, "structure": {"cell": {"a": 5.705, "c": 17.565}, "sites": [["Ba", "6c", 0, 0, 0.2169], ["Hf", "3a", 0, 0, 0], ["P", "6c", 0, 0, 0.4084], ["N", "18h", 0.1589, 0.8411, 0.5909]], "relaxed_in": "r²SCAN", "starting_structure": "a calculated one from the Alexandria database"}, "ground_state": {"method": "r²SCAN", "program": "dft", "energy_above_hull_meV_per_atom": 96, "magnetic_order": "none"}, "run_times": {"this_property": ["r²SCAN single point with band energies, 2 runs (11 atoms, 4×4×4 k-mesh): 11 s (bands at 49 k-points) and 14 s (bands at 89 k-points) on 4 vCPUs (AMD EPYC).", "r²SCAN single point with band energies, 3 runs (11 atoms, 4×4×4 k-mesh): from 8 s to 10 s (both of those: bands at 320 k-points) on 16 vCPUs (AMD EPYC), summing to 27 s.", "BoltzTraP2, band interpolation and Boltzmann transport (11 atoms, 3 bands, 246 irreducible k-points): 5 s on 4 vCPUs (AMD EPYC).", "Together these used 9.2 vCPU-minutes."]}}